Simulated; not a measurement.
{"material": "amorphous SiO₂/largely crystalline HfO₂ with an oxide layer of 75% Tc and 25% Nb", "family": "dipole layers between amorphous silica and largely crystalline hafnia", "design": {"dopant": "Nb", "codopant": "Tc", "share": 75}, "added_cations_1e14_per_cm2": {"Nb": 1.81, "Tc": 5.44}, "method": "Learned potentials made this structure. NEP89 quenched the two films, and PET-MAD relaxed them, and then, with every mass set to 25 u, melted the middle of the stack at 5000 K, held it at 3200 K for 4.5 ps, cooled it to 1400 K in 9 ps and then to 100 K, and relaxed it. r²SCAN at 500 eV (PAW, Γ point, dipole correction) then relaxed it for up to 12 steps, towards 0.12 eV/Å. Atoms tagged 0 stayed where the potentials put them, and those tagged 2 moved as one body. The undoped stacks' and crystalline oxides' values were calculated beforehand in the DFT code, with the same PAW files. A threshold shift is the vacuum step of a blank, which is the same stack with a layer of HfO₂, less this stack's. In trials with Tc alone, no chain of bonds joined the silica to the hafnia in 8 of 11 cells. The shift of such a cell is that of two separate faces with the oxide between them, and not of a bonded gate stack.", "check_against_measurements": "This method missed its check: for six elements, differences between mean shifts were 0.32 V off, where 0.25 was allowed and predicting no change gives 0.44. That supports a large change's direction, and not its size. The other quantities are unchecked. No measured shift was compared for Nb. No measured shift was compared for Tc.", "limits": "There is no silicon channel, gate metal or fixed charge, and the layer was put at the interface by hand. The potentials have no explicit long-range electrostatics. PET-MAD's energies favour large dipoles more than r²SCAN's do, so it probably exaggerates differences between layers. The slab's free faces can set its gap. The melt's height is fixed by an assumed volume for each oxide, which the added thickness mostly repeats.", "note": "This is one small glass. Its step scatters from glass to glass by 0.6 to 1.2 V, depending on the layer, so only the mean of many is a prediction. A state's shares are as the DFT code divides it among the atoms, and another division would give other shares.", "zero_of_the_shifts": "The blank only adds HfO₂ to HfO₂, which should shift nothing, yet its vacuum step lies 0.26 ± 0.05 V from that of the stack with no layer, for an unknown cause. So the zero of these shifts is unsure by about that much, and those from the blank were mostly more negative than the measured ones.", "left_out_of_the_mean_because": "the gap was under 0.2 eV", "r2SCAN": {"vacuum_step_hafnia_less_silica_eV": 0.717, "slab_gap_eV": 0.017, "highest_filled_state_shares": {"O": 0.95, "Si": 0.0, "Hf": 0.05, "Nb": 0.0, "Tc": 0.0}, "lowest_empty_state_shares": {"O": 0.45, "Si": 0.02, "Hf": 0.0, "Nb": 0.0, "Tc": 0.53}, "threshold_shift_V": -2.242, "largest_force_left_eV_per_angstrom": 0.663, "dopants": {"Nb": {"effective_coordination_number": 4.03, "oxygen_bond_angstrom": 1.876, "share_of_its_oxygens_on_Si": 0.33, "share_of_its_oxygens_on_Hf": 0.56}, "Tc": {"effective_coordination_number": 3.92, "oxygen_bond_angstrom": 1.72, "share_of_its_oxygens_on_Si": 0.08, "share_of_its_oxygens_on_Hf": 0.44}}, "Si_O_Si_bridges": 44, "oxygens_on_one_Si": 7, "O_O_bonds": 0}, "structure_from_the_learned_potentials": {"cell_angstrom": [10.5, 10.5, 32.0], "elements": "O Si Si O O O Si O O O O Si O Si Si O Si Si O O O Si Si O O O O O O O O O Si O O O Si Si O O O Si O O O O Si O Si O Si O O O O Si O O Si Si O O Si Si O O Si O Si O O O Hf O O Hf O O Hf O O O Hf Hf Hf O O Hf O O Hf O O Hf O O O Hf O O O O O O Hf Hf O O O O O O O O O O O Hf Hf O O O O O O Hf Hf O O Hf O O Hf Hf Hf O O O O Hf O Hf Hf Hf O Nb O O O Tc Tc Tc O O O Nb O Tc O O O O O O O O O O O Tc O O Tc O O O O O", "tags": "1101111001111010111110111011011110010100000000110000011001111100100100001221221122211221221112221111111221112112122212211121221222112222211112211111111111111111111111111111111111", "positions_angstrom": [[1.232, 2.478, 9.924], [1.975, 8.296, 9.469], [0.545, 3.571, 8.973], [0.912, 1.135, 12.272], [0.01, 4.707, 9.927], [6.812, 3.759, 12.866], [4.286, 1.286, 11.91], [4.433, 6.752, 5.386], [5.133, 9.379, 5.882], [0.643, 8.561, 13.28], [4.844, 5.482, 9.609], [9.86, 5.796, 10.838], [9.449, 10.373, 13.615], [8.955, 9.348, 7.022], [9.91, 3.879, 13.078], [5.259, 4.156, 5.442], [1.202, 7.778, 12.026], [9.543, 8.727, 13.569], [2.826, 7.815, 12.112], [5.187, 1.118, 10.551], [8.928, 4.822, 11.893], [8.358, 6.497, 8.276], [3.741, 8.985, 11.421], [5.092, 1.853, 13.194], [3.135, 2.383, 11.656], [4.256, 7.725, 7.823], [8.866, 6.618, 9.852], [0.416, 6.354, 11.9], [6.817, 6.023, 8.2], [6.711, 6.247, 11.981], [3.621, 3.561, 22.572], [8.744, 8.37, 12.166], [6.196, 0.528, 9.446], [9.848, 2.943, 7.998], [9.446, 10.3, 8.236], [5.213, 8.493, 11.045], [4.066, 5.213, 5.82], [1.544, 2.432, 11.539], [5.896, 3.523, 7.852], [5.955, 1.586, 5.927], [10.474, 4.151, 5.709], [6.244, 3.152, 6.306], [1.408, 8.662, 8.059], [2.59, 8.597, 5.819], [10.284, 9.016, 6.097], [8.441, 7.936, 7.596], [7.214, 4.772, 11.718], [9.43, 0.572, 10.876], [6.064, 0.06, 6.54], [7.864, 3.404, 6.12], [1.165, 8.214, 6.526], [2.559, 4.74, 5.372], [1.379, 4.453, 7.875], [7.523, 1.478, 9.162], [3.721, 10.332, 12.308], [1.242, 4.994, 6.324], [0.971, 6.608, 6.355], [2.54, 6.749, 9.434], [9.819, 0.894, 12.432], [8.582, 0.27, 9.551], [7.254, 9.777, 9.933], [6.995, 4.228, 10.208], [9.262, 3.897, 6.784], [3.867, 6.323, 8.613], [3.087, 9.347, 9.97], [5.434, 0.229, 8.04], [4.122, 8.143, 6.225], [0.79, 8.394, 10.565], [6.134, 4.733, 8.913], [9.126, 5.378, 7.426], [7.634, 10.082, 6.383], [3.843, 5.244, 7.419], [2.201, 10.139, 22.509], [5.59, 7.705, 24.811], [5.589, 10.428, 24.618], [7.637, 7.503, 21.301], [9.09, 7.704, 24.81], [7.342, 5.218, 26.572], [0.411, 7.499, 21.35], [0.899, 3.421, 19.751], [9.092, 10.428, 24.618], [0.339, 2.778, 26.622], [9.09, 3.925, 26.199], [9.165, 4.975, 22.509], [9.89, 6.188, 15.837], [3.839, 5.219, 26.573], [9.088, 2.454, 24.81], [10.396, 2.442, 21.169], [3.839, 8.027, 26.624], [7.34, 2.777, 26.628], [5.87, 4.666, 20.071], [3.849, 9.014, 22.801], [3.57, 6.376, 22.924], [9.091, 9.174, 26.201], [0.341, 8.026, 26.624], [0.341, 10.469, 26.575], [0.459, 9.045, 22.787], [1.502, 5.036, 18.823], [6.626, 4.492, 18.163], [9.388, 0.794, 20.818], [7.64, 6.409, 22.938], [1.807, 5.892, 20.791], [4.037, 8.799, 19.258], [0.339, 5.219, 26.573], [2.091, 3.924, 26.199], [2.174, 4.867, 22.569], [1.903, 3.457, 14.936], [4.314, 5.762, 20.114], [7.34, 10.467, 26.575], [3.999, 1.046, 22.937], [0.81, 3.684, 12.289], [9.092, 5.178, 24.615], [2.576, 0.594, 20.585], [2.091, 10.427, 24.618], [5.591, 5.179, 24.616], [5.591, 2.454, 24.812], [7.886, 5.444, 16.101], [5.591, 3.925, 26.199], [7.34, 6.59, 25.099], [0.391, 6.321, 23.019], [4.107, 5.637, 15.353], [6.267, 4.251, 22.026], [2.091, 2.453, 24.81], [2.156, 8.551, 21.076], [3.84, 2.778, 26.625], [3.84, 1.338, 25.101], [3.819, 7.387, 21.249], [7.341, 8.026, 26.626], [2.089, 5.178, 24.616], [2.09, 9.174, 26.2], [8.643, 7.123, 17.77], [5.687, 8.142, 21.314], [0.339, 6.589, 25.098], [5.591, 9.175, 26.201], [0.339, 1.338, 25.1], [2.09, 7.705, 24.808], [3.84, 10.468, 26.576], [0.478, 1.111, 22.853], [5.918, 7.075, 17.16], [9.315, 10.164, 22.384], [4.091, 2.112, 15.832], [7.339, 1.339, 25.101], [3.84, 6.59, 25.098], [5.63, 9.96, 22.576], [7.021, 6.361, 19.681], [6.827, 8.171, 12.058], [9.338, 6.167, 20.959], [0.437, 8.113, 16.482], [5.265, 0.188, 20.605], [6.918, 1.959, 13.43], [0.496, 8.837, 18.056], [7.22, 6.122, 17.596], [0.447, 3.813, 22.622], [7.505, 9.238, 22.668], [1.405, 6.238, 15.044], [5.272, 2.665, 22.194], [6.698, 1.36, 22.782], [2.904, 6.692, 15.869], [5.096, 2.749, 20.367], [2.696, 6.555, 17.601], [9.79, 4.678, 14.402], [9.688, 9.833, 18.326], [4.173, 0.875, 18.176], [1.896, 9.784, 18.222], [2.754, 3.879, 17.676], [6.309, 8.628, 13.603], [9.088, 7.751, 14.725], [7.255, 0.641, 12.4], [3.354, 8.252, 15.454], [3.888, 10.479, 19.55], [1.554, 1.467, 16.744], [8.747, 3.447, 21.352], [2.591, 2.721, 16.297], [7.179, 1.757, 15.046], [9.26, 8.66, 20.958], [0.144, 5.297, 17.45], [0.569, 7.485, 19.175], [9.175, 2.374, 12.972]]}, "structure_after_r2SCAN": {"cell_angstrom": [10.5, 10.5, 32.0], "elements": "O Si Si O O O Si O O O O Si O Si Si O Si Si O O O Si Si O O O O O O O O O Si O O O Si Si O O O Si O O O O Si O Si O Si O O O O Si O O Si Si O O Si Si O O Si O Si O O O Hf O O Hf O O Hf O O O Hf Hf Hf O O Hf O O Hf O O Hf O O O Hf O O O O O O Hf Hf O O O O O O O O O O O Hf Hf O O O O O O Hf Hf O O Hf O O Hf Hf Hf O O O O Hf O Hf Hf Hf O Nb O O O Tc Tc Tc O O O Nb O Tc O O O O O O O O O O O Tc O O Tc O O O O O", "tags": "1101111001111010111110111011011110010100000000110000011001111100100100001221221122211221221112221111111221112112122212211121221222112222211112211111111111111111111111111111111111", "positions_angstrom": [[1.26, 2.489, 9.916], [1.99, 8.249, 9.459], [0.545, 3.571, 8.973], [0.907, 1.1, 12.229], [-0.046, 4.669, 9.928], [6.765, 3.521, 12.787], [4.221, 1.191, 11.913], [4.433, 6.752, 5.386], [5.133, 9.379, 5.882], [0.541, 8.574, 13.192], [4.845, 5.49, 9.606], [9.783, 5.735, 10.848], [9.436, 10.373, 13.648], [8.955, 9.348, 7.022], [9.918, 3.823, 13.126], [5.259, 4.156, 5.442], [1.145, 7.736, 12.01], [9.466, 8.726, 13.575], [2.766, 7.721, 12.128], [5.167, 1.034, 10.582], [8.887, 4.753, 11.919], [8.358, 6.497, 8.276], [3.712, 8.89, 11.496], [5.033, 1.637, 13.255], [3.143, 2.361, 11.663], [4.256, 7.725, 7.823], [8.833, 6.592, 9.857], [0.327, 6.34, 11.88], [6.817, 6.023, 8.2], [6.614, 6.038, 12.21], [3.429, 3.846, 22.407], [8.514, 8.426, 12.25], [6.193, 0.515, 9.447], [9.848, 2.943, 7.998], [9.446, 10.3, 8.236], [5.25, 8.482, 11.388], [4.066, 5.213, 5.82], [1.544, 2.414, 11.537], [5.896, 3.523, 7.852], [5.955, 1.586, 5.927], [10.474, 4.151, 5.709], [6.244, 3.152, 6.306], [1.408, 8.662, 8.059], [2.59, 8.597, 5.819], [10.284, 9.016, 6.097], [8.441, 7.936, 7.596], [7.187, 4.647, 11.76], [9.377, 0.551, 10.894], [6.064, 0.06, 6.54], [7.864, 3.404, 6.12], [1.165, 8.214, 6.526], [2.559, 4.74, 5.372], [1.379, 4.453, 7.875], [7.504, 1.51, 9.2], [3.534, 10.288, 12.277], [1.242, 4.994, 6.324], [0.971, 6.608, 6.355], [2.499, 6.686, 9.385], [9.82, 0.867, 12.443], [8.554, 0.266, 9.544], [7.239, 9.761, 9.812], [6.987, 4.234, 10.209], [9.262, 3.897, 6.784], [3.867, 6.323, 8.613], [3.212, 9.165, 9.967], [5.434, 0.229, 8.04], [4.122, 8.143, 6.225], [0.813, 8.392, 10.548], [6.134, 4.733, 8.913], [9.126, 5.378, 7.426], [7.634, 10.082, 6.383], [3.843, 5.244, 7.419], [1.964, 10.393, 22.246], [5.357, 7.958, 24.526], [5.356, 10.682, 24.333], [7.368, 7.759, 21.012], [8.856, 7.958, 24.525], [7.108, 5.472, 26.288], [0.151, 7.803, 21.066], [1.176, 3.674, 19.733], [8.859, 10.681, 24.334], [0.106, 3.031, 26.338], [8.856, 4.179, 25.915], [8.944, 5.234, 22.215], [9.901, 6.225, 15.902], [3.606, 5.473, 26.288], [8.855, 2.708, 24.525], [10.341, 2.701, 20.919], [3.606, 8.281, 26.34], [7.106, 3.03, 26.343], [5.568, 4.863, 19.764], [3.621, 9.263, 22.532], [3.342, 6.626, 22.618], [8.858, 9.428, 25.916], [0.107, 8.28, 26.339], [0.107, 10.723, 26.29], [0.188, 9.316, 22.511], [1.862, 5.189, 18.699], [6.368, 4.596, 17.909], [9.204, 1.107, 20.535], [7.396, 6.65, 22.638], [1.615, 6.275, 20.54], [3.657, 9.187, 18.929], [0.106, 5.473, 26.288], [1.857, 4.178, 25.914], [1.93, 5.124, 22.296], [2.682, 3.946, 14.515], [3.916, 5.888, 19.713], [7.106, 10.721, 26.29], [3.77, 1.294, 22.637], [0.792, 3.65, 12.287], [8.858, 5.432, 24.33], [2.355, 0.873, 20.306], [1.857, 10.681, 24.333], [5.357, 5.432, 24.332], [5.357, 2.707, 24.527], [7.911, 5.4, 15.98], [5.357, 4.179, 25.915], [7.106, 6.843, 24.814], [0.149, 6.565, 22.717], [4.079, 6.221, 14.964], [6.106, 4.497, 21.682], [1.857, 2.707, 24.525], [1.92, 8.844, 20.848], [3.607, 3.031, 26.341], [3.606, 1.592, 24.816], [3.521, 7.628, 20.949], [7.107, 8.28, 26.342], [1.856, 5.432, 24.332], [1.857, 9.428, 25.916], [8.654, 7.071, 17.614], [5.408, 8.35, 20.984], [0.106, 6.842, 24.814], [5.358, 9.429, 25.916], [0.105, 1.592, 24.815], [1.856, 7.959, 24.523], [3.606, 10.722, 26.291], [0.276, 1.366, 22.569], [5.986, 7.198, 16.819], [9.053, 10.441, 22.104], [4.854, 2.814, 15.689], [7.106, 1.593, 24.816], [3.606, 6.843, 24.814], [5.384, 10.196, 22.299], [6.772, 6.526, 19.416], [6.684, 7.937, 12.522], [9.09, 6.455, 20.683], [0.368, 8.255, 16.266], [5.124, 0.437, 20.313], [6.844, 1.809, 13.511], [0.182, 9.227, 17.686], [7.159, 6.164, 17.39], [0.221, 4.046, 22.42], [7.245, 9.475, 22.386], [1.32, 6.392, 14.883], [5.058, 2.943, 21.993], [6.486, 1.62, 22.517], [2.79, 7.077, 15.602], [4.793, 2.992, 20.161], [2.739, 6.869, 17.331], [9.84, 4.611, 14.446], [9.202, 9.992, 17.727], [3.986, 1.256, 17.914], [1.406, 10.389, 17.782], [2.942, 4.021, 17.358], [6.167, 8.402, 14.058], [8.996, 7.688, 14.662], [7.224, 0.539, 12.452], [3.017, 8.68, 15.177], [3.714, 10.854, 19.287], [2.326, 1.626, 15.824], [8.685, 3.734, 20.939], [3.196, 3.069, 15.865], [7.182, 1.442, 15.082], [8.973, 8.955, 20.684], [0.374, 5.466, 17.445], [0.338, 8.068, 18.956], [9.165, 2.329, 12.993]]}, "run_times": ["melt and quench of 2 cells with the learned potential PET-MAD, 64 runs (178 atoms): 2,289 to 5,426 s each on 4 vCPUs (AMD EPYC, Intel Xeon).", "r²SCAN relaxation, 127 runs (178 atoms): 216 to 880 s each on 16 vCPUs (AMD EPYC, Intel Xeon).", "HSE06 single point, 4 runs (178 atoms): 954 to 1,669 s each on 16 vCPUs (AMD EPYC, Intel Xeon)."]}